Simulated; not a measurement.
{"property": "migration barrier, by several methods", "host": "ZnS", "host_structure": "zinc-blende", "defect": "interstitial H", "charge": 1, "unpaired_electrons": 0, "definition": "The highest point of the lowest path that was found on which the guest can travel without end in at least one direction, counted from the defect's lowest form (a form is a relaxed local minimum), at a fixed charge and spin. As for diffusion in equilibrium, the path needn't pass through that form, though a guest that starts there has to get out of it first. The guest may take a host atom's site while that atom stays beside it (within 3.3 Å for the lowest form, unless the path has a lower one, and about 4.7 Å on the way, or 0.3 Å more in the larger cell). It leaves out the energy to form the defect, and any trapping at others. That path is r²SCAN's, for travel in all three dimensions. A rough first look in r²SCAN tried the charges +1 and −1. This one was taken as the lowest of those over part of the gap. It needn't be the stable one at a given Fermi level.", "in_every_method": "The structures are r²SCAN's, in fixed supercells on the host's r²SCAN lattice, and the other methods' values are at those. A method shares the doubts of those that it builds on. There is no zero-point, thermal or spin–orbit term, and the two functionals have no added dispersion term. The values are for supercells with no spin polarisation, and a state with opposite moments on two parts of the defect can be lower. A charged cell has a uniform background, and no correction, which would nearly cancel in a barrier.", "check_against_measurements": "Only the two functionals were set against measurements of anything like this defect. The search can miss a lower form or path, which no later method would mend, and a measured barrier can include trapping or be along a harder direction.", "methods": [{"method": "r²SCAN", "program": "dft", "how": "Plane-wave PAW DFT, on the host's r²SCAN lattice, with the supercell fixed and all atoms free. Forms were relaxed from many starts and joined by climbing-image elastic bands, in r²SCAN at 420 eV, in 64 sites with 2×2×2 k-points. The search then went on from its low forms and hops in 216 sites with one mean-value k-point. In all it took 69 relaxations and 31 bands in r²SCAN. r²SCAN's barrier is from single points on the deciding structures, at 520 eV with 2×2×2 k-points. Those runs were made earlier, and aren't among the times below.", "known_error": "It missed 10 loosely measured barriers of interstitials, most in nitrides, by 0.43 eV on average (at worst 1.15 too low).", "barrier_eV": 0.62}, {"method": "HSE06", "program": "dft", "how": "r²SCAN's value, plus the change from r²SCAN to HSE06 in self-consistent single points, in 64 sites at 520 eV with 2×2×2 k-points.", "known_error": "With its own structures it did about as well as r²SCAN on those.", "barrier_eV": 0.63}, {"method": "RPA+ on r²SCAN's orbitals", "program": "dft", "how": "r²SCAN's value, plus the change from r²SCAN to exact exchange with random-phase correlation and a local short-range correction, evaluated once on r²SCAN's orbitals. That is for the whole cell of 64 sites at 500 eV, without the cores' correlation, at the one k-point (½, ½, 0).", "known_error": "It wasn't checked on this sort of defect, and was no nearer than r²SCAN to other guests' measured barriers. Another k-point moved its change by up to 0.24 eV in a test with a small gap, and by 0.03 or less in four others.", "barrier_eV": 0.67, "each_run_with_its_scf": ["16.4 minutes on 32 vCPUs, with 18 GiB", "15.7 minutes on 32 vCPUs, with 18 GiB"]}, {"method": "RPA+ on HSE06's orbitals", "program": "dft", "how": "HSE06's value, plus the change from HSE06 to exact exchange with random-phase correlation and a local short-range correction, evaluated once on HSE06's orbitals. That is for the whole cell of 64 sites at 500 eV, without the cores' correlation, at the one k-point (½, ½, 0).", "known_error": "It wasn't checked on this sort of defect, and was no nearer than r²SCAN to other guests' measured barriers. Other k-points moved its change by up to 0.05 eV in five hops in Si and Ge.", "barrier_eV": 0.67, "each_run_with_its_scf": ["16.5 minutes on 32 vCPUs, with 23 GiB", "17.7 minutes on 32 vCPUs, with 23 GiB"]}, {"method": "CCSD(T) embedded in RPA+", "program": "dft", "how": "The value in RPA+ on HSE06's orbitals, plus the change when coupled cluster with singles, doubles and perturbative triples replaces it for 26 electrons on and around 1 H, 2 S and 1 Zn, in the same cell and at the same k-point. It keeps about 8 to 11 virtual natural orbitals for each occupied one, with an MP2 correction for more. The rest of the crystal stays in RPA+.", "known_error": "It wasn't checked on this sort of defect, and was no nearer than r²SCAN to other guests' measured barriers. A larger region or more virtual orbitals moved it by up to 0.03 eV in five simple closed-shell hops.", "barrier_eV": 0.68, "each_run_with_its_scf_and_rpa": ["30.4 minutes on 32 vCPUs, with 26 GiB", "31.3 minutes on 32 vCPUs, with 26 GiB"]}], "warnings_in_those_runs": {"correlation_precision": "With these settings, the correlated method runs partly below double precision."}, "structures": {"about": "r²SCAN's places in the smaller cell, in Å, of the atoms near the change, at the minimum and then at the saddle, where like atoms are paired by nearness. The saddle needn't lie beside the minimum, so the arrows needn't show a single hop, and an atom's periodic image may be nearer to the guest than the place that is shown. A star marks CCSD(T)'s region.", "unit_cell_ang": [[5.389, 0.0, 0.0], [0.0, 5.389, 0.0], [0.0, 0.0, 5.389]], "supercell_ang": [[0.0, -10.778, 0.0], [-10.778, 0.0, 0.0], [0.0, 0.0, -10.778]], "atoms": ["H* 0.00 0.00 0.00 → -0.74 0.78 -0.77", "S* -0.77 -0.78 0.78 → -0.60 -0.42 0.43", "S* -0.58 2.16 -2.16 → -0.60 1.98 -1.97", "Zn* 1.21 1.21 -1.20 → 1.23 0.78 -0.77", "Zn -1.91 0.76 -3.49 → -1.95 0.73 -3.48", "Zn -2.02 -2.02 -0.84 → -1.95 -1.94 -0.82", "Zn -2.01 0.85 2.03 → -1.95 0.83 1.94", "Zn -1.91 3.50 -0.75 → -1.95 3.49 -0.72", "Zn 0.85 -2.02 2.03 → 0.84 -1.93 1.94", "S 2.17 -0.59 -2.16 → 2.22 -0.64 -2.19", "S 2.17 2.16 0.60 → 2.22 2.19 0.64", "S -3.26 -0.56 -2.12 → -3.30 -0.59 -2.13", "S -3.26 2.13 0.57 → -3.30 2.14 0.59"]}, "run_times": ["r²SCAN single point, in the DFT code, 2 runs (65 atoms): 21 to 23 s each on 16 vCPUs (AMD EPYC).", "HSE06 single point, in the DFT code, 2 runs (65 atoms): 107 to 110 s each on 16 vCPUs (AMD EPYC).", "RPA+ single point on r²SCAN's orbitals, in the DFT code, 2 runs (65 atoms): 945 to 989 s each on 32 vCPUs (AMD EPYC).", "RPA+ single point on HSE06's orbitals, in the DFT code, 2 runs (65 atoms): 992 to 1,061 s each on 32 vCPUs (AMD EPYC).", "CCSD(T) within RPA+ single point on HSE06's orbitals, in the DFT code, 2 runs (65 atoms): 1,825 to 1,881 s each on 32 vCPUs (AMD EPYC)."]}